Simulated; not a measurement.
{"formula": "SnSe2", "space_group": "R-3m", "property": "surface energy and band edges", "of": {"face": "(1 0 -1 7)", "termination": "Se, with Sn at 0.52 Å beneath it as cut"}, "method": {"name": "r²SCAN+rVV10 on a slab, with HSE06 for the band edges that are marked so", "program": "dft", "known_error": "In our tests on ten faces, ionisation energies were on average 0.4 eV off in HSE06 and 0.8 in r²SCAN, and up to 1.1 and 1.7 too low (MgO), and seven faces' affinities 0.3 and 0.4 eV off on average, and up to 0.9 and 1.2; the surface energy is untested."}, "notes": ["Layers, chains or molecules can stay where the learned potential left them, with forces under the limit, so the outer atoms' moves are unsure.", "The cut breaks 5.2 Sn–Se (2.71 Å) bonds per nm², for the two new faces together.", "The slab is bare and stoichiometric. A learned potential (PET-OMat) chose its cut and starting positions, from which r²SCAN+rVV10 relaxed it, with its middle held. A reconstruction may have been missed.", "The values leave out spin–orbit coupling."], "caution": "The crystal's structure or ground state is in some doubt; see the notes after the results.", "values": {"surface_energy_J_per_m2": 0.34, "ionisation_energy_eV": 6.17, "electron_affinity_eV": 5.62, "ionisation_energy_hse06_eV": 6.43, "electron_affinity_hse06_eV": 5.47, "gap_at_face_eV": 0.55, "tensile_surface_stress_averaged_over_directions_N_per_m": 0.4, "outer_atoms_move_out_from_slab_middle_A": {"Se": -0.1}}, "measured": ["Measured on SnSe2 (P-3m1): electron affinity 5.18 eV (n-type)."], "structure": {"cell": {"a": 3.824, "c": 19.029}, "sites": [["Sn", "3a", 0, 0, 0], ["Se", "6c", 0, 0, 0.2506]], "relaxed_in": "r²SCAN+rVV10", "starting_structure": "a calculated one from the Alexandria database", "slab": {"atoms": 33, "thickness_A": 23.1, "surface_cell": {"a": 3.82, "b": 10.18, "gamma": 100.8}}}, "ground_state": {"method": "r²SCAN+rVV10", "program": "dft", "energy_above_hull_meV_per_atom": 6, "magnetic_order": "none"}, "notes_on_the_results": {"notes": ["The remaining notes are on the crystal's structure and ground state.", "The crystal's relaxation began in space group C2/m with 3 atoms in the primitive cell, and ended within 0.03 Å of the higher symmetry of space group R-3m.", "The crystal lies 6 meV per atom above another structure of this formula, a measured one (COD 1548807) in space group P-3m1.", "At its size, the gap in r²SCAN+rVV10 is typically 20 to 40% too narrow, by our tests, and can be under half the real one."]}, "run_times": {"this_property": ["The learned potential PET-OMat, first guess at the structure, which DFT may not use (3 atoms): 12 s on 4 vCPUs (AMD EPYC).", "The learned potential PET-OMat, screening and relaxations of candidate slabs, 3 runs (at most 128 atoms): from 24 s (1 face) to 88 s (12 faces) on 16 vCPUs, summing to 2.3 min.", "r²SCAN+rVV10 relaxation in a fixed cell, 2 runs (36 k-points, cell with vacuum, 2 steps): 10 s (6 atoms) and 13 s (9 atoms) on 4 vCPUs (AMD EPYC).", "r²SCAN+rVV10 relaxation in a fixed cell, 4 runs (18 k-points, cell with vacuum): from 41 s (33 atoms, 4 steps) to 64 s (24 atoms, 10 steps) on 16 vCPUs (AMD EPYC), summing to 3.3 min.", "r²SCAN+rVV10 single point, 7 runs: from 6 s (6 atoms, 25 k-points, cell with vacuum) to 35 s (24 atoms, 10 k-points, cell with vacuum) on 4 vCPUs (AMD EPYC), summing to 92 s.", "r²SCAN+rVV10 single point, 5 runs (cell with vacuum): from 17 s (24 atoms, 24 k-points) to 41 s (33 atoms, 24 k-points) on 16 vCPUs (AMD EPYC), summing to 2.1 min.", "r²SCAN+rVV10 single point with band energies, 3 runs: from 6 s (3 atoms, 196 k-points, bands at 1 k-point) to 17 s (9 atoms, 64 k-points, bands at 16 k-points, cell with vacuum) on 4 vCPUs (AMD EPYC), summing to 29 s.", "r²SCAN+rVV10 single point with band energies, 2 runs (33 atoms, 24 k-points, cell with vacuum): 44 s (bands at 21 k-points) and 59 s (bands at 24 k-points) on 16 vCPUs (AMD EPYC).", "HSE06 single point with band energies (3 atoms, 196 k-points, bands at 3 k-points): 11 s on 16 vCPUs (AMD EPYC).", "HSE06 single point, 3 runs (cell with vacuum): from 9 s (6 atoms, 25 k-points) to 86 s (24 atoms, 10 k-points) on 16 vCPUs (AMD EPYC), summing to 2.9 min.", "Together these used 3.5 vCPU-hours.", "These runs were for 3 cuts of its faces together."]}}